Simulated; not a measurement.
{"formula": "FeWO4", "space_group": "P2/c", "property": "Bader charges", "method": {"name": "r²SCAN+U (U = 2.5 eV on Fe and 3 eV on W), with Bader's analysis of the density", "program": "our DFT code", "known_error": "In our tests on over 100 crystals, our DFT code's and VASP's mean charges of an element differed by 0.01 e in the median, and by about 0.3 e at most, in perchlorates, where our DFT code's match a calculation with all the electrons."}, "notes": ["Sites are numbered by element in the order of the structure's list, and are given only where an element's atoms differ by 0.05 e or more.", "A Bader charge is not an oxidation state: in a salt it's usually smaller, and in an alloy it also counts how the atoms share the space.", "Our own script averages the atoms' charges, and gives any maximum of the density on a bond between two like atoms of a non-metal or metalloid to those atoms.", "The values leave out spin–orbit coupling.", "The remaining notes are on the crystal's structure and ground state.", "In our tests on oxides, the gap in r²SCAN with a U missed measured ones by 0.5 eV on average, and was about as often too wide as too narrow.", "r²SCAN+U can choose the wrong magnetic order, or give one to a crystal that really has none."], "caution": "The crystal's structure or ground state is in some doubt; see the notes after the results.", "structure": {"cell": {"a": 4.763, "b": 5.686, "c": 4.995, "beta": 90.15}, "sites": [["Fe", "2e", 0, 0.1718, 0.25], ["W", "2f", 0.5, 0.6799, 0.25], ["O", "4g", 0.2456, 0.1247, 0.6069], ["O", "4g", 0.2888, 0.3911, 0.0652]], "relaxed_in": "r²SCAN+U (U = 2.5 eV on Fe and 3 eV on W)", "starting_structure": "a measured one from the Crystallography Open Database"}, "values": {"mean_charges_e": {"Fe": 1.57, "W": 3.17, "O": -1.18}, "charges_of_unlike_sites_e": {"O1": -1.14, "O2": -1.23}, "mean_basin_volumes_Å3": {"Fe": 9.4, "W": 8.8, "O": 12.4}}, "ground_state": {"method": "r²SCAN+U", "program": "our DFT code", "energy_above_hull_meV_per_atom": 0, "magnetic_order": "antiferromagnetic"}, "notes_on_the_results": {"notes": ["The remaining notes are on the crystal's structure and ground state.", "One compound that might be among its lowest competing phases, W₈O₂₁ (from the Materials Project, space group Pbam, with 116 atoms in its primitive cell), went uncalculated, so the energy above the hull may be too low.", "The lowest calculated mixture of competing phases rests on the fitted energy of Fe, with which that metal's compounds are usually off by 0.1 eV for each of its atoms, and seldom by over 0.3. Alloys and other metal-rich compounds of Fe are left out in r²SCAN+U, and one of them might lower the mixture."]}, "run_times": {"this_property": ["Our DFT code, r²SCAN+U single point with Bader charges (24 atoms, 150 k-points, spin-polarised): 29 s on 16 vCPUs (AMD EPYC)."]}}